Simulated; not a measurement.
{"formula": "Mg2Au4Zn", "space_group": "C2/m", "property": "relaxed structure and formation energy", "method": {"name": "r²SCAN", "program": "dft", "known_error": "On alloys and other crystals with few anions or none in our tests, it missed measured formation enthalpies by 0.05 eV per atom and volumes by 1.5% on average. Its competing phases and elements may have used any of our builds. Put on one zero, their energies agreed within 0.13 meV per atom in nine of ten, but about one magnetic run in fifty ended in another state."}, "notes": ["A learned potential took the relaxation's first steps, and DFT finished it. No distortion of lower symmetry was looked for, except any that an order of spins or orbitals brings, so the crystal may be unstable against one.", "The values with spin–orbit coupling rest on a further run, with no atom moved. All the others leave it out.", "The hull is built from a list of measured and predicted phases of these elements, in the same method. Most of those were relaxed by a learned potential and then loosely by DFT, which in a few left the potential's cell as it was.", "In our tests the cohesive energies of 22 transition metals missed by 0.4 eV per atom on average, and a compound carries its elements' errors in proportion.", "The states at the Fermi level are averaged over about 0.1 eV.", "A label such as Au1 counts that element's sites, in the structure's order.", "The formation energy is relative to hcp Mg, fcc Au and hcp Zn.", "Our list of phases has no other structure of this formula, so none was compared."], "structure": {"cell": {"a": 7.517, "b": 4.78, "c": 7.252, "beta": 97.35}, "sites": [["Mg", "4i", 0.2687, 0, 0.7235], ["Au", "4i", 0.1, 0, 0.3599], ["Au", "4i", 0.3645, 0, 0.1194], ["Zn", "2a", 0, 0, 0]], "relaxed_in": "r²SCAN", "before_relaxation": {"source": "a calculated one from the Alexandria database", "space_group": "C2/m", "cell": {"a": 7.655, "b": 4.714, "c": 7.497, "beta": 101.67}, "sites": [["Mg", "4i", 0.2648, 0, 0.7331], ["Au", "4i", 0.1042, 0, 0.3668], ["Au", "4i", 0.3643, 0, 0.1217], ["Zn", "2a", 0, 0, 0]]}}, "values": {"formation_energy_eV_per_atom": -0.365, "energy_above_hull_meV_per_atom": 85, "cohesive_energy_eV_per_atom": 3.02, "band_gap_eV": 0.0, "states_at_fermi_level_per_eV_per_atom": 0.33, "unenhanced_sommerfeld_coefficient_mJ_per_K2_per_mol_of_atoms": 0.77, "density_g_per_cm3": 11.59, "volume_Å3_per_atom": 18.46, "magnetic_order": "none", "formation_energy_with_spin_orbit_eV_per_atom": -0.371, "band_gap_with_spin_orbit_eV": 0.0, "states_at_fermi_level_with_spin_orbit_per_eV_per_atom": 0.31, "dimensions_of_bonding": 3, "is_polar": false, "nearest_neighbours_Å": {"Au–Zn": 2.62, "Mg–Au": 2.68}, "neighbours": {"Mg": "8 Au at 2.68 to 2.88 Å and 1 Zn at 3.02 Å", "Au1": "1 Zn at 2.62 Å, 4 Au (1 at 2.68, 1 at 2.81 and 2 at 3.33 Å) and 4 Mg (2 at 2.68, 1 at 2.76 and 1 at 2.78 Å)", "Au2": "3 Zn (1 at 2.77 and 2 at 2.78 Å), 6 Au (2 at 2.81 to 2.84 and 4 at 3.30 to 3.33 Å) and 4 Mg (1 at 2.84, 1 at 2.87 and 2 at 2.88 Å)", "Zn": "8 Au (2 at 2.62, 2 at 2.77 and 4 at 2.78 Å) and 2 Mg at 3.02 Å"}, "lowest_mixture_of_other_formulas": [{"formula": "MgAu2Zn", "space_group": "P6_3/mmc", "share_of_atoms": 0.571, "formation_energy_eV_per_atom": -0.431, "structure_is_from": "OQMD"}, {"formula": "Mg2Au3", "space_group": "I4/mmm", "share_of_atoms": 0.238, "formation_energy_eV_per_atom": -0.533, "structure_is_from": "Alexandria"}, {"formula": "MgAu3", "space_group": "Cmcm", "share_of_atoms": 0.191, "formation_energy_eV_per_atom": -0.408, "structure_is_from": "the Materials Project"}], "energy_above_that_mixture_meV_per_atom": 85}, "notes_on_the_results": {"notes": ["No lower state came from starting with parallel spins."]}, "run_times": {"relaxation_and_ground_state": ["The learned potential PET-MAD, first guess at the structure, which DFT may not use (7 atoms): 12 s on 4 vCPUs (AMD EPYC).", "r²SCAN single point, 5 runs (7 atoms): from 7 s (64 k-points, spin-polarised) to 33 s (675 k-points) on 4 vCPUs, summing to 88 s.", "r²SCAN relaxation, 2 runs (7 atoms): 8 s (675 k-points, 6 steps) and 9 s (288 k-points, 7 steps) on 16 vCPUs (AMD EPYC).", "r²SCAN single point with band energies (7 atoms, 384 k-points, bands at 465 k-points): 8 s on 16 vCPUs (AMD EPYC).", "r²SCAN single point with density of states (7 atoms, 147 k-points, 1,176-point k-mesh for the density of states): 8 s on 16 vCPUs (AMD EPYC).", "r²SCAN+SOC single point with density of states (7 atoms, 147 k-points, 1,176-point k-mesh for the density of states): 18 s on 16 vCPUs (AMD EPYC).", "Together these used 20 vCPU-minutes."]}}